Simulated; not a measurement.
{"formula": "K3AcSb2Se6", "space_group": "C2/m", "property": "electric field gradients and quadrupole couplings", "method": {"name": "r²SCAN+rVV10", "program": "dft", "known_error": "In our tests on 74 crystals, 83 quadrupole couplings of various elements lay typically 10% from the measured ones, and within 25% four times in five, though small ones can be far off."}, "notes": ["The gradients are for atoms at rest. Vzz is the tensor's principal value of largest size. A coupling is the size of eQVzz/h, for the isotope's tabulated quadrupole moment Q (Stone, IAEA, INDC(NDS)-0833, 2021). A site's number counts its element's sites in the structure's order.", "Spin–orbit coupling is left out, which can move the gradients at and beside Sb. In our tests it moved some heavy elements' by next to nothing, and Bi's in Bi₂Se₃ by over half.", "We haven't compared a gradient at Ac with measurement, so the known error doesn't cover it.", "The remaining notes are on the crystal's structure and ground state.", "The gap in r²SCAN+rVV10 is typically 20 to 30% too narrow, by our tests.", "With spin–orbit coupling a gap in r²SCAN+rVV10 is usually too narrow, so it needn't be nearer the real one than the gap without."], "structure": {"cell": {"a": 7.457, "b": 12.929, "c": 8.015, "beta": 108.19}, "sites": [["K", "2a", 0, 0, 0], ["K", "4g", 0, 0.3359, 0], ["Ac", "2d", 0, 0.5, 0.5], ["Sb", "4h", 0, 0.1673, 0.5], ["Se", "4i", 0.2203, 0, 0.714], ["Se", "8j", 0.2473, 0.324, 0.7139]], "relaxed_in": "r²SCAN+rVV10", "starting_structure": "a calculated one from the Alexandria database"}, "values": {"sites": {"K1": {"Vzz_1e21_V_per_m2": -1.85, "asymmetry": 0.06, "isotope": "39K", "quadrupole_coupling_size_MHz": 2.7, "highest_NQR_line_MHz": 1.35}, "K2": {"Vzz_1e21_V_per_m2": -1.41, "asymmetry": 0.32, "isotope": "39K", "quadrupole_coupling_size_MHz": 2.05, "highest_NQR_line_MHz": 1.04}, "Ac": {"Vzz_1e21_V_per_m2": 13.6, "asymmetry": 0.0}, "Sb": {"Vzz_1e21_V_per_m2": -1.12, "asymmetry": 0.05, "Vzz_axis": "at 56° to its shortest bond (to Se)", "isotope": "121Sb", "quadrupole_coupling_size_MHz": 14.7, "highest_NQR_line_MHz": 4.4}, "Se1": {"Vzz_1e21_V_per_m2": -17.2, "asymmetry": 0.19}, "Se2": {"Vzz_1e21_V_per_m2": -17.6, "asymmetry": 0.18}}}, "ground_state": {"method": "r²SCAN+rVV10", "program": "dft", "energy_above_hull_meV_per_atom": 25, "magnetic_order": "none"}, "notes_on_the_results": {"notes": ["By Löwdin's projections, Sb's p orbital along the axis of Vzz holds 0.79 electrons, and the two across it 0.77 each on average. These counts move charge from anions to cations, so they compare only between sites with like neighbours, and to about 0.03 electron. In our tests an imbalance of under 0.2 electron followed the gradient poorly."]}, "run_times": {"this_property": ["r²SCAN+rVV10 single point with electric field gradients (12 atoms, 108 k-points): 22 s on 16 vCPUs (Intel Xeon).", "r²SCAN+rVV10 single point (12 atoms, 108 k-points): 28 s on 16 vCPUs (Intel Xeon).", "Together these used 13 vCPU-minutes."]}}